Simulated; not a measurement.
{"material": "RhSn on GaAs(110)", "family": "metallic compounds on III–V and II–VI semiconductors", "design": {"semiconductor": "GaAs", "face": "(110)", "contact": "RhSn"}, "name": "RhSn on GaAs(110)", "semiconductor": "GaAs", "semiconductor_face": "(110)", "contact": "RhSn", "contact_structure": "relaxed from COD 1538742", "contact_space_group": "P2_13", "spin": "none, so any magnetic order is left out", "terminating_element": null, "segregated_element": null, "method": "Periodic cells of alternating semiconductor and contact, each with two interfaces and its own orientation of the contact, which takes the strain. The learned potential PET-MAD chose each cell's endings and arrangement. Our DFT code then relaxed all but the semiconductor's middle in r²SCAN (PAW, 480 eV). A barrier joins r²SCAN's Fermi level to the bulk's HSE06 band edges through the electrostatic potential in that middle, with spin–orbit coupling in the valence edge. It and the interface energy are means of the cell's two interfaces. The interface energy is against the bulk semiconductor and the strained contact, whose strain energy is the learned potential's, at the chemical potentials given, which are in the middle of any range that is left free, and against the pure element for any added atoms. That with no reservoir has each cell at the potentials that favour it least, of those that the two crystals allow. A relaxation has settled once its forces are under 0.12 eV/Å and the next step promises under 0.03 eV, or once they are under 0.35 eV/Å and two steps have gained under 0.03 eV.", "check_against_measurements": {"summary": "This method failed its comparison with measurements on such contacts. Against 47 published barriers of cleanly laid contacts on III–V crystals, nearly all pure metals and two on an antimony-covered face, it was 0.30 eV off (root mean square), and 0.19 eV too low on average. The difference between two contacts on one crystal was 0.22 eV off, which is worse than the 0.17 eV of predicting none, though the difference between two semiconductors under one metal did beat that. These compounds, the ordered alloys and interface energies are unchecked. So these values are this method's, and aren't known to be a real contact's.", "properties": {}}, "notes": ["arsenic's chemical potential is against its layers as r²SCAN relaxed them, which lie much further apart than in grey arsenic", "every interface is clean and at 0 K; the search lets the outer 3 to 4 Å of each crystal mix, which for a reactive metal can take up most or all of the contact, as that may be only 11 Å thick", "the search is short and can miss the lowest arrangement, and the barriers have no image lowering or band bending", "the k-mesh is shifted to leave out the zone's centre, so states at a band's very edge aren't sampled; a negative barrier means that the Fermi level lies in the band, and its size is rough", "VASP supplied the band edges' small steps from the k-mesh to the true extrema, and the spin–orbit shift"], "electron_barrier_eV": 0.7, "hole_barrier_eV": 0.52, "hse06_band_gap_eV": 1.23, "interface_energy_J_per_m2": 0.93, "interface_energy_with_no_reservoir_J_per_m2": 1.14, "values_are": "means over the cells", "cells_without_a_result": 0, "barrier_standard_error_eV": 0.1, "barrier_standard_error_is": "from the 0.14 eV by which such a contact's cells usually scatter", "chemical_potentials_against_the_elements_eV": {"Ga": -0.45, "As": -0.45, "Rh": -0.52, "Sn": -0.52}, "cells": [{"contact_face": "(110)", "contact_strains_percent": [-4.7, -4.7], "area_angstrom2": 68.2, "formula": "As39Ga40Rh26Sn24", "electron_barrier_eV": 0.75, "hole_barrier_eV": 0.48, "interface_energy_J_per_m2": 0.9, "rough_electron_barriers_at_the_semiconductors_upper_and_lower_faces_from_the_field_in_its_middle_eV": [0.58, 0.92], "k_mesh": [4, 4, 1], "largest_force_eV_per_angstrom": 0.072, "relaxation_settled": true, "thickest_mixed_layer_angstrom": 0.0, "contact_atoms": 50, "contact_atoms_over_3.6_angstrom_from_the_semiconductors": 30, "structure_from_the_learned_potential": {"lattice_angstrom": [[4.01, 5.671, 0.0], [-8.019, 5.671, 0.0], [1.602, -1.16, 38.808]], "species": ["Rh", "Sn", "Rh", "Sn", "Sn", "Sn", "Sn", "Sn", "Sn", "Rh", "Rh", "Sn", "Rh", "Rh", "Rh", "Rh", "Ga", "Ga", "As", "Ga", "As", "As", "As", "As", "Ga", "Ga", "Ga", "As", "Ga", "Ga", "As", "Ga", "As", "As", "Ga", "As", "Ga", "As", "Ga", "As", "Ga", "As", "Ga", "As", "Ga", "As", "Ga", "As", "Ga", "As", "Ga", "As", "Ga", "As", "Ga", "As", "Ga", "As", "Ga", "As", "Ga", "As", "Ga", "As", "Ga", "As", "Ga", "As", "Ga", "As", "Ga", "As", "Ga", "As", "Ga", "As", "As", "As", "As", "Ga", "Ga", "Ga", "Ga", "Ga", "As", "Ga", "As", "As", "As", "Ga", "As", "Ga", "Ga", "As", "Ga", "Rh", "Rh", "Sn", "Sn", "Rh", "Rh", "Sn", "Sn", "Sn", "Sn", "Sn", "Sn", "Rh", "Rh", "Rh", "Rh", "Rh", "Rh", "Rh", "Rh", "Sn", "Sn", "Sn", "Sn", "Sn", "Sn", "Sn", "Sn", "Rh", "Rh", "Rh", "Rh", "Rh", "Rh"], "cartesian_positions_angstrom": [[1.674, 6.47, -16.644], [0.175, 1.607, -16.588], [-2.361, 9.339, -16.538], [-3.888, 4.53, -16.517], [-0.827, 7.283, -15.887], [-4.801, 10.176, -15.781], [-3.794, 7.253, -15.32], [0.258, 4.46, -15.242], [-2.148, 2.679, -14.776], [-6.208, 8.036, -14.742], [-2.212, 5.304, -14.409], [-6.16, 5.557, -14.148], [-4.582, 3.599, -14.022], [-0.644, 0.84, -13.688], [-3.611, 9.214, -13.639], [0.342, 6.489, -13.6], [-1.84, 7.505, -12.751], [0.903, 2.34, -12.436], [-3.153, 4.398, -12.272], [-2.135, 2.094, -11.983], [-4.805, 10.398, -11.981], [0.722, 4.75, -11.946], [-6.056, 7.042, -10.263], [-1.944, 7.14, -10.178], [-3.92, 5.7, -10.201], [-4.032, 11.338, -9.834], [0.025, 5.736, -9.814], [2.032, 7.114, -9.687], [-6.018, 8.398, -8.121], [-1.975, 8.483, -8.084], [-4.049, 4.337, -8.093], [-2.042, 2.986, -7.884], [-4.013, 9.823, -7.968], [0.034, 4.21, -7.95], [-4.01, 5.671, -6.015], [-2.005, 7.088, -6.015], [0.0, 0.0, -6.015], [-6.015, 7.088, -6.015], [0.0, 5.671, -6.015], [-2.005, 1.418, -6.015], [-2.005, 8.506, -4.01], [-4.01, 4.253, -4.01], [2.005, 2.835, -4.01], [-4.01, 9.924, -4.01], [-2.005, 2.835, -4.01], [0.0, 4.253, -4.01], [-4.01, 5.671, -2.005], [-2.005, 7.088, -2.005], [0.0, 0.0, -2.005], [-6.015, 7.088, -2.005], [0.0, 5.671, -2.005], [-2.005, 1.418, -2.005], [-2.005, 8.506, 0.0], [-4.01, 4.253, 0.0], [2.005, 2.835, 0.0], [-4.01, 9.924, 0.0], [-2.005, 2.835, 0.0], [0.0, 4.253, 0.0], [-4.01, 5.671, 2.005], [-2.005, 7.088, 2.005], [0.0, 0.0, 2.005], [-6.015, 7.088, 2.005], [0.0, 5.671, 2.005], [-2.005, 1.418, 2.005], [-2.005, 8.506, 4.01], [-4.01, 4.253, 4.01], [2.005, 2.835, 4.01], [-4.01, 9.924, 4.01], [-2.005, 2.835, 4.01], [0.0, 4.253, 4.01], [-4.01, 5.671, 6.015], [-2.005, 7.088, 6.015], [0.0, 0.0, 6.015], [-6.015, 7.088, 6.015], [0.0, 5.671, 6.015], [-2.005, 1.418, 6.015], [0.003, 4.25, 8.015], [-4.009, 4.261, 8.008], [-4.02, 9.904, 8.051], [-2.004, 2.853, 7.994], [-2.009, 8.516, 8.026], [-6.02, 8.48, 8.035], [-0.015, 5.762, 9.932], [-3.988, 5.727, 9.967], [2.051, 7.055, 9.961], [-4.029, 11.251, 10.111], [-6.06, 7.053, 10.05], [-2.025, 7.18, 10.125], [-3.899, 4.258, 11.924], [-1.834, 2.784, 11.921], [-0.146, 4.668, 12.16], [-6.143, 8.449, 12.065], [-2.011, 8.77, 12.187], [-4.214, 9.989, 12.273], [-1.944, 6.319, 13.032], [0.011, 2.67, 13.737], [-3.877, 5.313, 14.091], [-6.184, 6.443, 14.206], [0.828, 5.956, 14.473], [-0.849, 8.089, 14.482], [3.458, 5.377, 14.529], [-2.322, 3.326, 14.734], [-3.158, 9.044, 15.318], [1.876, 3.435, 15.676], [-2.096, 6.21, 15.906], [-0.558, 1.521, 16.421], [-4.59, 4.39, 16.518], [-4.592, 7.042, 16.475], [-0.491, 4.179, 16.526], [-2.897, 2.576, 17.347], [-6.945, 5.362, 17.321], [-1.931, 8.144, 17.717], [2.098, 5.274, 17.648], [-2.713, 5.369, 18.426], [1.28, 2.511, 18.316], [-0.182, 6.199, 18.354], [-4.248, 9.014, 18.413], [-5.172, 6.198, 19.117], [-1.14, 3.359, 19.13], [-4.165, 3.338, 19.653], [-0.17, 0.526, 19.6], [-2.509, 7.209, 20.378], [1.48, 4.339, 20.309], [-2.574, 9.821, 20.372], [1.445, 6.988, 20.377], [-0.917, 5.298, 21.086], [-4.939, 8.159, 21.118], [-3.942, 5.292, 21.393], [0.028, 2.439, 21.479]]}, "structure_relaxed_in_r2scan": {"lattice_angstrom": [[4.01, 5.671, 0.0], [-8.019, 5.671, 0.0], [1.616, -1.137, 38.845]], "species": ["Rh", "Sn", "Rh", "Sn", "Sn", "Sn", "Sn", "Sn", "Sn", "Rh", "Rh", "Sn", "Rh", "Rh", "Rh", "Rh", "Ga", "Ga", "As", "Ga", "As", "As", "As", "As", "Ga", "Ga", "Ga", "As", "Ga", "Ga", "As", "Ga", "As", "As", "Ga", "As", "Ga", "As", "Ga", "As", "Ga", "As", "Ga", "As", "Ga", "As", "Ga", "As", "Ga", "As", "Ga", "As", "Ga", "As", "Ga", "As", "Ga", "As", "Ga", "As", "Ga", "As", "Ga", "As", "Ga", "As", "Ga", "As", "Ga", "As", "Ga", "As", "Ga", "As", "Ga", "As", "As", "As", "As", "Ga", "Ga", "Ga", "Ga", "Ga", "As", "Ga", "As", "As", "As", "Ga", "As", "Ga", "Ga", "As", "Ga", "Rh", "Rh", "Sn", "Sn", "Rh", "Rh", "Sn", "Sn", "Sn", "Sn", "Sn", "Sn", "Rh", "Rh", "Rh", "Rh", "Rh", "Rh", "Rh", "Rh", "Sn", "Sn", "Sn", "Sn", "Sn", "Sn", "Sn", "Sn", "Rh", "Rh", "Rh", "Rh", "Rh", "Rh"], "cartesian_positions_angstrom": [[1.678, 6.459, -16.641], [0.166, 1.612, -16.607], [-2.355, 9.332, -16.516], [-3.884, 4.518, -16.518], [-0.824, 7.267, -15.872], [-4.821, 10.163, -15.795], [-3.789, 7.254, -15.318], [0.26, 4.464, -15.219], [-2.142, 2.69, -14.783], [-6.22, 8.028, -14.76], [-2.221, 5.318, -14.368], [-6.171, 5.546, -14.21], [-4.568, 3.604, -13.999], [-0.671, 0.858, -13.67], [-3.618, 9.217, -13.658], [0.356, 6.496, -13.578], [-1.845, 7.541, -12.726], [0.942, 2.319, -12.439], [-3.147, 4.411, -12.242], [-2.13, 2.155, -11.962], [-4.817, 10.377, -11.979], [0.718, 4.726, -11.936], [-6.06, 7.04, -10.246], [-1.954, 7.143, -10.16], [-3.928, 5.694, -10.184], [-4.03, 11.325, -9.844], [0.023, 5.74, -9.819], [2.035, 7.108, -9.68], [-6.02, 8.403, -8.118], [-1.974, 8.483, -8.076], [-4.047, 4.337, -8.079], [-2.041, 2.985, -7.883], [-4.014, 9.825, -7.961], [0.036, 4.216, -7.947], [-4.01, 5.671, -6.015], [-2.005, 7.088, -6.015], [0.0, 0.0, -6.015], [-6.015, 7.088, -6.015], [0.0, 5.671, -6.015], [-2.005, 1.418, -6.015], [-2.005, 8.506, -4.01], [-4.01, 4.253, -4.01], [2.005, 2.835, -4.01], [-4.01, 9.924, -4.01], [-2.005, 2.835, -4.01], [0.0, 4.253, -4.01], [-4.01, 5.671, -2.005], [-2.005, 7.088, -2.005], [0.0, 0.0, -2.005], [-6.015, 7.088, -2.005], [0.0, 5.671, -2.005], [-2.005, 1.418, -2.005], [-2.005, 8.506, 0.0], [-4.01, 4.253, 0.0], [2.005, 2.835, 0.0], [-4.01, 9.924, 0.0], [-2.005, 2.835, 0.0], [0.0, 4.253, 0.0], [-4.01, 5.671, 2.005], [-2.005, 7.088, 2.005], [0.0, 0.0, 2.005], [-6.015, 7.088, 2.005], [0.0, 5.671, 2.005], [-2.005, 1.418, 2.005], [-2.005, 8.506, 4.01], [-4.01, 4.253, 4.01], [2.005, 2.835, 4.01], [-4.01, 9.924, 4.01], [-2.005, 2.835, 4.01], [0.0, 4.253, 4.01], [-4.01, 5.671, 6.015], [-2.005, 7.088, 6.015], [0.0, 0.0, 6.015], [-6.015, 7.088, 6.015], [0.0, 5.671, 6.015], [-2.005, 1.418, 6.015], [0.01, 4.247, 8.002], [-4.008, 4.258, 8.002], [-4.022, 9.913, 8.044], [-1.999, 2.854, 7.987], [-2.016, 8.526, 8.011], [-6.015, 8.475, 8.037], [-0.009, 5.762, 9.907], [-3.991, 5.711, 9.974], [2.053, 7.06, 9.941], [-4.029, 11.259, 10.102], [-6.056, 7.055, 10.054], [-2.024, 7.176, 10.078], [-3.923, 4.201, 11.914], [-1.85, 2.761, 11.934], [-0.18, 4.646, 12.099], [-6.152, 8.461, 12.072], [-2.06, 8.72, 12.186], [-4.213, 9.988, 12.245], [-1.942, 6.248, 13.022], [-0.005, 2.708, 13.735], [-3.895, 5.263, 14.06], [-6.169, 6.488, 14.224], [0.848, 5.938, 14.387], [-0.878, 8.046, 14.407], [3.487, 5.391, 14.475], [-2.342, 3.294, 14.779], [-3.117, 9.082, 15.327], [1.887, 3.47, 15.716], [-2.078, 6.208, 15.916], [-0.572, 1.52, 16.424], [-4.561, 4.402, 16.566], [-4.579, 7.04, 16.423], [-0.498, 4.18, 16.56], [-2.89, 2.579, 17.391], [-6.955, 5.381, 17.325], [-1.926, 8.163, 17.724], [2.093, 5.289, 17.681], [-2.706, 5.388, 18.444], [1.3, 2.514, 18.299], [-0.176, 6.213, 18.394], [-4.237, 9.027, 18.424], [-5.17, 6.201, 19.128], [-1.126, 3.362, 19.152], [-4.154, 3.356, 19.698], [-0.162, 0.537, 19.628], [-2.486, 7.213, 20.406], [1.496, 4.351, 20.329], [-2.569, 9.818, 20.407], [1.451, 7.003, 20.434], [-0.906, 5.294, 21.124], [-4.935, 8.165, 21.123], [-3.926, 5.318, 21.423], [0.041, 2.459, 21.489]]}}, {"contact_face": "(110)", "contact_strains_percent": [-4.7, -4.7], "area_angstrom2": 68.2, "formula": "As39Ga40Rh27Sn24", "electron_barrier_eV": 0.65, "hole_barrier_eV": 0.57, "interface_energy_J_per_m2": 0.96, "rough_electron_barriers_at_the_semiconductors_upper_and_lower_faces_from_the_field_in_its_middle_eV": [0.75, 0.56], "k_mesh": [4, 4, 1], "largest_force_eV_per_angstrom": 0.093, "relaxation_settled": true, "thickest_mixed_layer_angstrom": 0.0, "contact_atoms": 51, "contact_atoms_over_3.6_angstrom_from_the_semiconductors": 29, "structure_from_the_learned_potential": {"lattice_angstrom": [[4.01, 5.671, 0.0], [-8.019, 5.671, 0.0], [0.762, 0.863, 39.151]], "species": ["Rh", "Sn", "Rh", "Sn", "Sn", "Sn", "Sn", "Sn", "Sn", "Rh", "Rh", "Rh", "Rh", "Rh", "Rh", "Sn", "Ga", "Ga", "Ga", "As", "As", "As", "As", "As", "As", "Ga", "Ga", "Ga", "Ga", "Ga", "Ga", "As", "As", "As", "Ga", "As", "Ga", "As", "Ga", "As", "Ga", "As", "Ga", "As", "Ga", "As", "Ga", "As", "Ga", "As", "Ga", "As", "Ga", "As", "Ga", "As", "Ga", "As", "Ga", "As", "Ga", "As", "Ga", "As", "Ga", "As", "Ga", "As", "Ga", "As", "Ga", "As", "Ga", "As", "Ga", "As", "As", "As", "As", "Ga", "Ga", "Ga", "Ga", "As", "As", "Ga", "As", "Ga", "As", "Ga", "Ga", "As", "Ga", "As", "Ga", "Sn", "Rh", "Rh", "Rh", "Rh", "Rh", "Sn", "Sn", "Sn", "Sn", "Sn", "Sn", "Sn", "Rh", "Rh", "Rh", "Rh", "Rh", "Rh", "Rh", "Rh", "Sn", "Sn", "Sn", "Sn", "Sn", "Sn", "Sn", "Sn", "Rh", "Rh", "Rh", "Rh", "Rh", "Rh"], "cartesian_positions_angstrom": [[-2.212, 9.023, -16.641], [-4.729, 8.277, -16.641], [1.723, 6.388, -16.493], [-0.825, 5.592, -16.326], [-3.437, 11.091, -15.838], [0.092, 8.486, -15.481], [-0.86, 2.709, -15.314], [-3.611, 6.208, -14.916], [1.758, 4.379, -14.644], [-6.351, 7.482, -14.63], [-3.831, 8.768, -13.926], [0.13, 6.227, -13.856], [3.233, 6.27, -13.743], [-2.246, 4.376, -13.584], [-5.443, 4.787, -13.582], [-1.686, 7.767, -12.728], [-5.041, 7.104, -12.542], [1.568, 7.712, -12.476], [0.476, 2.313, -12.438], [-3.52, 10.504, -12.308], [-0.33, 4.595, -12.121], [-3.908, 4.178, -11.848], [-6.01, 7.171, -10.131], [1.976, 7.03, -10.073], [-2.015, 7.162, -10.063], [-3.966, 11.334, -9.986], [-0.081, 5.672, -9.92], [-3.961, 5.699, -9.919], [-2.019, 2.779, -8.055], [-6.007, 8.538, -8.036], [-1.988, 8.524, -8.016], [-3.988, 9.916, -8.012], [-0.03, 4.208, -7.995], [-3.994, 4.241, -7.977], [-4.01, 5.671, -6.015], [-2.005, 7.088, -6.015], [0.0, 0.0, -6.015], [-6.015, 7.088, -6.015], [0.0, 5.671, -6.015], [-2.005, 1.418, -6.015], [-2.005, 8.506, -4.01], [-4.01, 4.253, -4.01], [2.005, 2.835, -4.01], [-4.01, 9.924, -4.01], [-2.005, 2.835, -4.01], [0.0, 4.253, -4.01], [-4.01, 5.671, -2.005], [-2.005, 7.088, -2.005], [0.0, 0.0, -2.005], [-6.015, 7.088, -2.005], [0.0, 5.671, -2.005], [-2.005, 1.418, -2.005], [-2.005, 8.506, 0.0], [-4.01, 4.253, 0.0], [2.005, 2.835, 0.0], [-4.01, 9.924, 0.0], [-2.005, 2.835, 0.0], [0.0, 4.253, 0.0], [-4.01, 5.671, 2.005], [-2.005, 7.088, 2.005], [0.0, 0.0, 2.005], [-6.015, 7.088, 2.005], [0.0, 5.671, 2.005], [-2.005, 1.418, 2.005], [-2.005, 8.506, 4.01], [-4.01, 4.253, 4.01], [2.005, 2.835, 4.01], [-4.01, 9.924, 4.01], [-2.005, 2.835, 4.01], [0.0, 4.253, 4.01], [-4.01, 5.671, 6.015], [-2.005, 7.088, 6.015], [0.0, 0.0, 6.015], [-6.015, 7.088, 6.015], [0.0, 5.671, 6.015], [-2.005, 1.418, 6.015], [-3.996, 9.878, 7.91], [-0.009, 4.255, 8.054], [-4.024, 4.285, 8.148], [-6.027, 8.525, 7.983], [-1.972, 8.495, 8.011], [-2.035, 2.849, 8.054], [-3.999, 11.414, 9.754], [-6.033, 7.136, 9.985], [-1.968, 7.01, 9.978], [0.051, 5.594, 10.133], [2.01, 7.085, 10.073], [-4.055, 5.72, 10.24], [-4.032, 9.897, 11.595], [-6.019, 8.436, 12.076], [-2.349, 8.208, 12.027], [-0.042, 4.218, 12.214], [-1.789, 2.452, 12.311], [-4.027, 5.603, 12.985], [-0.143, 8.329, 13.341], [-7.787, 5.94, 13.546], [-5.533, 7.13, 14.098], [-2.463, 7.134, 14.182], [1.654, 4.211, 14.24], [2.035, 7.07, 14.56], [-5.423, 4.32, 14.748], [-0.339, 5.749, 14.734], [-3.959, 9.129, 15.076], [0.173, 2.532, 15.63], [-2.931, 3.49, 15.765], [-4.267, 6.254, 16.25], [2.302, 5.393, 16.73], [-1.658, 8.16, 16.77], [-1.784, 5.564, 16.904], [-5.703, 8.419, 17.002], [0.681, 7.166, 17.672], [-3.323, 9.978, 17.663], [-0.314, 1.56, 18.093], [-4.298, 4.37, 18.079], [0.516, 4.358, 18.734], [-3.508, 7.163, 18.786], [-1.963, 3.498, 18.761], [-6.04, 6.344, 18.749], [-5.074, 9.23, 19.48], [-1.051, 6.31, 19.485], [1.929, 6.344, 20.04], [-2.035, 9.2, 19.927], [0.271, 2.538, 20.742], [-3.713, 5.327, 20.83], [-3.674, 11.217, 20.78], [0.387, 8.376, 20.751], [-1.342, 4.381, 21.58], [-5.325, 7.268, 21.287], [1.708, 4.462, 21.915], [-2.226, 7.253, 21.673]]}, "structure_relaxed_in_r2scan": {"lattice_angstrom": [[4.01, 5.671, 0.0], [-8.019, 5.671, 0.0], [0.801, 0.831, 39.189]], "species": ["Rh", "Sn", "Rh", "Sn", "Sn", "Sn", "Sn", "Sn", "Sn", "Rh", "Rh", "Rh", "Rh", "Rh", "Rh", "Sn", "Ga", "Ga", "Ga", "As", "As", "As", "As", "As", "As", "Ga", "Ga", "Ga", "Ga", "Ga", "Ga", "As", "As", "As", "Ga", "As", "Ga", "As", "Ga", "As", "Ga", "As", "Ga", "As", "Ga", "As", "Ga", "As", "Ga", "As", "Ga", "As", "Ga", "As", "Ga", "As", "Ga", "As", "Ga", "As", "Ga", "As", "Ga", "As", "Ga", "As", "Ga", "As", "Ga", "As", "Ga", "As", "Ga", "As", "Ga", "As", "As", "As", "As", "Ga", "Ga", "Ga", "Ga", "As", "As", "Ga", "As", "Ga", "As", "Ga", "Ga", "As", "Ga", "As", "Ga", "Sn", "Rh", "Rh", "Rh", "Rh", "Rh", "Sn", "Sn", "Sn", "Sn", "Sn", "Sn", "Sn", "Rh", "Rh", "Rh", "Rh", "Rh", "Rh", "Rh", "Rh", "Sn", "Sn", "Sn", "Sn", "Sn", "Sn", "Sn", "Sn", "Rh", "Rh", "Rh", "Rh", "Rh", "Rh"], "cartesian_positions_angstrom": [[-2.25, 8.98, -16.596], [-4.76, 8.287, -16.672], [1.695, 6.419, -16.486], [-0.825, 5.625, -16.376], [-3.446, 11.118, -15.889], [0.056, 8.505, -15.44], [-0.881, 2.762, -15.336], [-3.533, 6.21, -14.942], [1.748, 4.39, -14.695], [-6.353, 7.497, -14.649], [-3.828, 8.703, -13.906], [0.135, 6.198, -13.827], [3.214, 6.32, -13.787], [-2.216, 4.43, -13.498], [-5.424, 4.766, -13.634], [-1.669, 7.753, -12.72], [-5.054, 7.055, -12.569], [1.549, 7.703, -12.449], [0.484, 2.331, -12.495], [-3.561, 10.506, -12.37], [-0.289, 4.594, -12.08], [-3.924, 4.194, -11.826], [-6.002, 7.145, -10.114], [1.988, 7.015, -10.052], [-2.019, 7.164, -10.032], [-3.944, 11.309, -10.013], [-0.081, 5.688, -9.884], [-3.97, 5.704, -9.894], [-2.014, 2.776, -8.051], [-6.004, 8.528, -8.04], [-1.992, 8.528, -8.008], [-3.993, 9.92, -8.013], [-0.025, 4.204, -7.978], [-3.988, 4.234, -7.964], [-4.01, 5.671, -6.015], [-2.005, 7.088, -6.015], [0.0, 0.0, -6.015], [-6.015, 7.088, -6.015], [0.0, 5.671, -6.015], [-2.005, 1.418, -6.015], [-2.005, 8.506, -4.01], [-4.01, 4.253, -4.01], [2.005, 2.835, -4.01], [-4.01, 9.924, -4.01], [-2.005, 2.835, -4.01], [0.0, 4.253, -4.01], [-4.01, 5.671, -2.005], [-2.005, 7.088, -2.005], [0.0, 0.0, -2.005], [-6.015, 7.088, -2.005], [0.0, 5.671, -2.005], [-2.005, 1.418, -2.005], [-2.005, 8.506, 0.0], [-4.01, 4.253, 0.0], [2.005, 2.835, 0.0], [-4.01, 9.924, 0.0], [-2.005, 2.835, 0.0], [0.0, 4.253, 0.0], [-4.01, 5.671, 2.005], [-2.005, 7.088, 2.005], [0.0, 0.0, 2.005], [-6.015, 7.088, 2.005], [0.0, 5.671, 2.005], [-2.005, 1.418, 2.005], [-2.005, 8.506, 4.01], [-4.01, 4.253, 4.01], [2.005, 2.835, 4.01], [-4.01, 9.924, 4.01], [-2.005, 2.835, 4.01], [0.0, 4.253, 4.01], [-4.01, 5.671, 6.015], [-2.005, 7.088, 6.015], [0.0, 0.0, 6.015], [-6.015, 7.088, 6.015], [0.0, 5.671, 6.015], [-2.005, 1.418, 6.015], [-3.993, 9.88, 7.907], [-0.015, 4.26, 8.051], [-4.02, 4.288, 8.134], [-6.028, 8.535, 7.975], [-1.975, 8.492, 8.021], [-2.036, 2.846, 8.05], [-3.996, 11.419, 9.751], [-6.021, 7.13, 9.95], [-1.958, 7.042, 10.003], [0.042, 5.602, 10.137], [2.008, 7.079, 10.049], [-4.03, 5.721, 10.242], [-4.045, 9.895, 11.586], [-6.033, 8.413, 12.042], [-2.273, 8.302, 12.074], [-0.053, 4.202, 12.203], [-1.771, 2.416, 12.298], [-4.029, 5.657, 12.926], [-0.083, 8.215, 13.355], [-7.792, 5.939, 13.54], [-5.531, 7.139, 14.107], [-2.478, 7.118, 14.18], [1.655, 4.214, 14.167], [2.017, 7.073, 14.567], [-5.38, 4.306, 14.579], [-0.349, 5.73, 14.753], [-3.949, 9.144, 15.085], [0.19, 2.51, 15.599], [-2.937, 3.504, 15.756], [-4.296, 6.218, 16.237], [2.296, 5.381, 16.698], [-1.661, 8.181, 16.765], [-1.807, 5.572, 16.915], [-5.705, 8.407, 16.989], [0.695, 7.164, 17.657], [-3.328, 9.99, 17.66], [-0.326, 1.569, 18.058], [-4.309, 4.378, 18.125], [0.509, 4.354, 18.662], [-3.528, 7.151, 18.809], [-1.974, 3.502, 18.767], [-6.065, 6.356, 18.761], [-5.081, 9.25, 19.46], [-1.045, 6.308, 19.47], [1.929, 6.349, 20.037], [-2.053, 9.19, 19.948], [0.262, 2.568, 20.741], [-3.748, 5.312, 20.86], [-3.672, 11.236, 20.824], [0.384, 8.379, 20.811], [-1.365, 4.373, 21.649], [-5.315, 7.294, 21.267], [1.726, 4.467, 21.904], [-2.213, 7.211, 21.674]]}}], "notes_on_the_results": {"notes": ["the search could add or remove atoms at the chemical potentials given, as if from a reservoir, and the interface energy includes what that gained; had the two crystals been their only source, with pure elements left over, the same cells would give 1.14 J/m², or less if those elements reacted in turn", "the calculated gap is 0.2 to 0.4 eV narrower than the measured one"]}, "run_times": ["structure search with the learned potential PET-MAD, 2 runs (129 to 130 atoms): 459 to 638 s each on 16 vCPUs (AMD EPYC, Intel Xeon).", "r²SCAN relaxation in our DFT code, 2 runs (129 to 130 atoms): 125 to 511 s each on 16 vCPUs (AMD EPYC, Intel Xeon).", "r²SCAN single point in our DFT code (129 atoms): 993 s on 16 vCPUs (AMD EPYC).", "r²SCAN single point in our DFT code (130 atoms): 212 s on 16 vCPUs (AMD EPYC)."]}